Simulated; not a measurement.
{"formula": "ScTiAl2", "space_group": "P4/mmm", "property": "relaxed structure and formation energy", "method": {"name": "r²SCAN", "program": "dft", "known_error": "On alloys and other crystals with few anions or none in our tests, it missed measured formation enthalpies by 0.05 eV per atom and volumes by 1.5% on average. Its competing phases and elements may have used any of our builds. Put on one zero, their energies agreed within 0.13 meV per atom in nine of ten, but about one magnetic run in fifty ended in another state."}, "notes": ["A learned potential took the relaxation's first steps, and DFT finished it. No distortion of lower symmetry was looked for, except any that an order of spins or orbitals brings, so the crystal may be unstable against one.", "The hull is built from a list of measured and predicted phases of these elements, in the same method. Most of those were relaxed by a learned potential and then loosely by DFT, which in a few left the potential's cell as it was.", "In our tests the cohesive energies of 22 transition metals missed by 0.4 eV per atom on average, and a compound carries its elements' errors in proportion.", "The states at the Fermi level are averaged over about 0.1 eV.", "The formation energy is relative to hcp Sc (ferromagnetic in r²SCAN, unlike the real metal; the moments lower that metal by about 40 meV per Sc atom), ω-Ti (lower in r²SCAN than its usual form) and fcc Al.", "Our list of phases has no other structure of this formula, so none was compared."], "caution": "Some of these results are doubtful; see the notes after them.", "structure": {"cell": {"a": 2.916, "c": 8.273}, "sites": [["Sc", "1a", 0, 0, 0], ["Ti", "1b", 0, 0, 0.5], ["Al", "2h", 0.5, 0.5, 0.2642]], "relaxed_in": "r²SCAN", "before_relaxation": {"source": "a calculated one from the Alexandria database", "space_group": "P4/mmm", "cell": {"a": 2.94, "c": 8.189}, "sites": [["Sc", "1a", 0, 0, 0], ["Ti", "1b", 0, 0, 0.5], ["Al", "2h", 0.5, 0.5, 0.2647]]}}, "values": {"formation_energy_eV_per_atom": -0.436, "energy_above_hull_meV_per_atom": 25, "cohesive_energy_eV_per_atom": 4.41, "band_gap_eV": 0.0, "states_at_fermi_level_per_eV_per_atom": 0.78, "unenhanced_sommerfeld_coefficient_mJ_per_K2_per_mol_of_atoms": 1.83, "density_g_per_cm3": 3.46, "volume_Å3_per_atom": 17.59, "magnetic_order": "ferrimagnetic", "kind_of_order_is_decided_in_this_method": false, "net_moment_μB_per_formula_unit": 0.0, "dimensions_of_bonding": 3, "is_polar": false, "nearest_neighbours_Å": {"Ti–Al": 2.84, "Sc–Sc": 2.92}, "neighbours": {"Sc": "4 Sc at 2.92 Å and 8 Al at 3.00 Å [cuboctahedron]", "Ti": "8 Al at 2.84 Å and 4 Ti at 2.92 Å [cuboctahedron]", "Al": "4 Ti at 2.84 Å, 4 Al at 2.92 Å and 4 Sc at 3.00 Å [cuboctahedron]"}, "lowest_mixture_of_other_formulas": [{"formula": "TiAl", "space_group": "P4/mmm", "share_of_atoms": 0.5, "formation_energy_eV_per_atom": -0.444, "structure_is_from": "the Materials Project"}, {"formula": "ScAl", "space_group": "Pbam", "share_of_atoms": 0.5, "formation_energy_eV_per_atom": -0.479, "structure_is_from": "OQMD"}], "energy_above_that_mixture_meV_per_atom": 25}, "notes_on_the_results": {"notes": ["Another order lies about as low in the rougher runs, and the net moment is small, so the kind of order isn't decided.", "The relaxed crystal is itself among the listed phases, one from Alexandria.", "DFT often gives a metal weak moments that the real one lacks, so this one's may not be real."]}, "run_times": {"relaxation_and_ground_state": ["The learned potential PET-MAD, first guess at the structure, which DFT may not use (4 atoms): 11 s on 4 vCPUs (AMD EPYC).", "r²SCAN single point, 14 runs: from 6 s (4 atoms, 588 k-points, light settings) to 14 s (8 atoms, 400 k-points, spin-polarised, light settings) on 4 vCPUs (AMD EPYC), summing to 2.4 min.", "r²SCAN single point (8 atoms, 1,536 k-points, spin-polarised): 22 s on 16 vCPUs (AMD EPYC).", "r²SCAN relaxation (4 atoms, 486 k-points, spin-polarised, 5 steps): 12 s on 4 vCPUs (AMD EPYC).", "r²SCAN relaxation (4 atoms, 3,072 k-points, spin-polarised, 5 steps): 19 s on 16 vCPUs (AMD EPYC).", "r²SCAN single point with band energies (4 atoms, 3,072 k-points, bands at 288 k-points, spin-polarised): 14 s on 16 vCPUs (AMD EPYC).", "Together these used 26 vCPU-minutes."]}}